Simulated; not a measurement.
{"formula": "PdAg3", "space_group": "Pm-3m", "property": "electric field gradients and quadrupole couplings", "method": {"name": "r²SCAN", "program": "dft", "known_error": "In our tests on 74 crystals, 83 quadrupole couplings of various elements lay typically 10% from the measured ones, and within 25% four times in five, though small ones can be far off."}, "notes": ["The gradients are for atoms at rest. Vzz is the tensor's principal value of largest size."], "structure": {"cell": {"a": 4.049}, "sites": [["Pd", "1a", 0, 0, 0], ["Ag", "3c", 0, 0.5, 0.5]], "relaxed_in": "r²SCAN", "starting_structure": "a calculated one from the Alexandria database"}, "values": {"sites": {"Pd": {"Vzz_1e21_V_per_m2": 0.0}, "Ag": {"Vzz_1e21_V_per_m2": 3.41, "asymmetry": 0.0, "Vzz_axis": "along ⟨100⟩"}}}, "ground_state": {"method": "r²SCAN", "program": "dft", "energy_above_hull_meV_per_atom": 0, "magnetic_order": "none"}, "notes_on_the_results": {"notes": ["Among the atoms of Ag, Vzz lies along 3 different directions.", "By Löwdin's projections, Ag's d orbitals hold 9.87 electrons, and dxy + dx²−y² − (dxz + dyz)/2 − dz² is 0.00, with z along the axis of Vzz. These counts move charge from anions to cations, so they compare only between sites with like neighbours, and to about 0.03 electron. A positive imbalance makes Vzz more positive, but uneven p orbitals, which aren't counted, often outweigh it."]}, "run_times": {"this_property": ["r²SCAN single point with electric field gradients, 2 runs (4 atoms): 11 s (5,488 k-points) and 22 s (16,384 k-points) on 4 vCPUs (AMD EPYC).", "r²SCAN single point (4 atoms, 3,456 k-points): 11 s on 4 vCPUs (AMD EPYC).", "Together these used 2.9 vCPU-minutes."]}}